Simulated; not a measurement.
{"formula": "ZrP2O6F2", "space_group": "P-3m1", "property": "Seebeck coefficient against doping and temperature", "of": {"carriers": "holes"}, "method": {"name": "Boltzmann equation at a constant relaxation time, on r²SCAN's bands with spin–orbit coupling and without rVV10", "program": "The DFT code and BoltzTraP2 26.3.1", "known_error": "In our only tests with gaps over 1 eV in r²SCAN, on three oxides and TiCoSb, whose gaps reach 2.2 eV, it fell short of all 14 measured coefficients, typically by a third."}, "notes": ["BoltzTraP2 interpolated the bands from 102 k-points that symmetry leaves distinct, and misses further points near the edges by about 1 meV.", "Each mass is that of one parabolic band with as many holes and the same conductivity or Seebeck coefficient.", "While one sign of carrier conducts, the coefficient depends on how the relaxation time changes with energy, and not on its length. The second set of values has scattering in proportion to the density of states, which in doped crystals missed measurements by more, nearly always falling short, and sometimes had the wrong sign.", "The highest power factor is sought among the dopings of 10¹⁷ to 10²¹ per cm³ that give the coefficient the carriers' own sign, and leave the Fermi level within 0.5 eV of the gap.", "Doping only moves the Fermi level in the static crystal's bands, which is crude at 10²¹ per cm³. Phonon drag and polarons are left out, and whether the crystal can be so doped or so heated isn't calculated.", "The remaining notes are on the crystal's structure and ground state.", "The gap in r²SCAN+rVV10 is typically 20 to 30% too narrow, by our tests."], "caution": "Some of these results are doubtful; see the notes after them.", "values": {"net_doping_per_cm3": [1e+18, 1e+19, 1e+20, 1e+21], "seebeck_coefficient_microvolt_per_K": {"300 K": [652, 454, 257, 78], "600 K": [717, 518, 320, 127], "900 K": [752, 554, 356, 160]}, "seebeck_coefficient_with_scattering_by_density_of_states_microvolt_per_K": {"300 K": [617, 419, 230, 67], "600 K": [694, 495, 298, 107], "900 K": [727, 528, 330, 132]}, "seebeck_coefficient_by_axis_microvolt_per_K": {"a": {"300 K": [653, 455, 258, 78], "600 K": [718, 519, 321, 128], "900 K": [753, 554, 356, 160]}, "c": {"300 K": [580, 381, 184, 12], "600 K": [641, 443, 245, 56], "900 K": [698, 500, 303, 132]}}, "conductivity_over_relaxation_time_1e18_per_ohm_m_s": {"300 K": [0.012, 0.12, 1.1, 10], "600 K": [0.01, 0.1, 1.0, 9.6], "900 K": [0.0091, 0.091, 0.9, 8.2]}, "conductivity_over_relaxation_time_by_axis_1e18_per_ohm_m_s": {"a": {"300 K": [0.017, 0.17, 1.7, 16], "600 K": [0.016, 0.16, 1.5, 14], "900 K": [0.014, 0.14, 1.3, 12]}, "c": {"300 K": [0.00058, 0.0057, 0.05, 0.18], "600 K": [0.00029, 0.0029, 0.027, 0.14], "900 K": [0.00018, 0.0018, 0.017, 0.12]}}, "fermi_level_below_the_valence_band_top_eV": {"300 K": [-0.13, -0.07, -0.01, 0.1], "600 K": [-0.32, -0.2, -0.08, 0.08], "900 K": [-0.52, -0.34, -0.16, 0.05]}, "conductivity_mass_in_electron_masses": {"300 K": [2.4, 2.4, 2.5, 2.7], "600 K": [2.7, 2.7, 2.7, 2.9], "900 K": [3.1, 3.1, 3.1, 3.4]}, "seebeck_mass_in_electron_masses": {"300 K": [3.4, 3.4, 3.4, 2.7], "600 K": [2.8, 2.8, 2.8, 2.4], "900 K": [2.5, 2.5, 2.5, 2.2]}, "highest_power_factor_over_relaxation_time_1e10_W_per_m_K2_s": {"300 K": 9.4, "600 K": 17, "900 K": 21}, "doping_at_that_power_factor_per_cm3": {"300 K": 3e+20, "600 K": 6e+20, "900 K": 8e+20}, "seebeck_coefficient_at_that_power_factor_microvolt_per_K": {"300 K": 166, "600 K": 174, "900 K": 182}, "gap_of_these_bands_eV": 4.81}, "structure": {"cell": {"a": 5.464, "c": 5.695}, "sites": [["Zr", "1a", 0, 0, 0], ["P", "2d", "1/3", "2/3", 0.2771], ["O", "6i", 0.1796, 0.8204, 0.2067], ["F", "2d", "1/3", "2/3", 0.549]], "relaxed_in": "r²SCAN+rVV10", "starting_structure": "a calculated one from the Open Quantum Materials Database"}, "ground_state": {"method": "r²SCAN+rVV10", "program": "dft", "energy_above_hull_meV_per_atom": 0, "magnetic_order": "none"}, "notes_on_the_results": {"notes": ["The bands have a gap of 4.81 eV, against a gap of 4.81 eV without spin–orbit coupling.", "Within 0.3 eV of their top, the valence bands have maxima at Γ (one valley).", "The values without an axis are for grains of all orientations side by side. It can conduct under 5% as well along c as it does at best, so the coefficient there is of little use.", "The remaining notes are on the crystal's structure and ground state.", "The crystal's relaxation began in space group P-3 with 11 atoms in the primitive cell, and ended within 0.03 Å of the higher symmetry of space group P-3m1."]}, "run_times": {"this_property": ["r²SCAN single point, 2 runs (11 atoms): 8 s (72 k-points) and 17 s (324 k-points) on 4 vCPUs (AMD EPYC).", "r²SCAN single point with band energies, 2 runs (11 atoms, 72 k-points): 6 s (bands at 4 k-points) and 13 s (bands at 90 k-points) on 4 vCPUs (AMD EPYC).", "r²SCAN+SOC single point with band energies, 2 runs (11 atoms, 72 k-points): 9 s (bands at 64 k-points) and 11 s (bands at 58 k-points) on 16 vCPUs (Intel Xeon).", "BoltzTraP2, band interpolation and Boltzmann transport (11 atoms, 9 bands, 102 irreducible k-points): 4 s on 4 vCPUs (Intel Xeon).", "BoltzTraP2, band interpolation and search for valleys (11 atoms, 9 bands, 102 irreducible k-points): 2 s on 4 vCPUs (Intel Xeon).", "Together these used 8.7 vCPU-minutes."]}}